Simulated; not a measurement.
{"formula": "MgSO4·4H2O", "space_group": "P2_1/c", "property": "electric field gradients and quadrupole couplings", "method": {"name": "r²SCAN+rVV10", "program": "dft", "known_error": "In our tests on 74 crystals, 83 quadrupole couplings of various elements lay typically 10% from the measured ones, and within 25% four times in five, though small ones can be far off."}, "notes": ["The gradients are for atoms at rest. Vzz is the tensor's principal value of largest size. A coupling is the size of eQVzz/h, for the isotope's tabulated quadrupole moment Q (Stone, IAEA, INDC(NDS)-0833, 2021). A site's number counts its element's sites in the structure's order.", "Our tests had no ²H. Where water or a CH₃, NH₃ or NH₄ group turns, a measured coupling is an average, and can be far smaller.", "The remaining notes are on the crystal's structure and ground state.", "In a crystal of molecules, the gap in r²SCAN+rVV10 was typically 35 to 45% narrower than by G₀W₀ in our tests."], "caution": "Some of these results are doubtful; see the notes after them.", "values": {"sites": {"Mg": {"Vzz_1e21_V_per_m2": -0.32, "asymmetry": 0.68, "Vzz_axis": "at 21° to its shortest bond (to O)", "isotope": "25Mg", "quadrupole_coupling_size_MHz": 1.53, "highest_NQR_line_MHz": 0.428}, "H1": {"Vzz_1e21_V_per_m2": 3.62, "asymmetry": 0.13, "isotope": "2H", "quadrupole_coupling_size_MHz": 0.25, "highest_NQR_line_MHz": 0.196}, "H2": {"Vzz_1e21_V_per_m2": 3.63, "asymmetry": 0.14, "isotope": "2H", "quadrupole_coupling_size_MHz": 0.251, "highest_NQR_line_MHz": 0.197}, "H3": {"Vzz_1e21_V_per_m2": 3.47, "asymmetry": 0.14, "isotope": "2H", "quadrupole_coupling_size_MHz": 0.24, "highest_NQR_line_MHz": 0.189}, "H4": {"Vzz_1e21_V_per_m2": 3.38, "asymmetry": 0.12, "isotope": "2H", "quadrupole_coupling_size_MHz": 0.233, "highest_NQR_line_MHz": 0.182}, "H5": {"Vzz_1e21_V_per_m2": 3.84, "asymmetry": 0.11, "isotope": "2H", "quadrupole_coupling_size_MHz": 0.266, "highest_NQR_line_MHz": 0.207}, "H6": {"Vzz_1e21_V_per_m2": 4.09, "asymmetry": 0.09, "isotope": "2H", "quadrupole_coupling_size_MHz": 0.282, "highest_NQR_line_MHz": 0.218}, "H7": {"Vzz_1e21_V_per_m2": 3.52, "asymmetry": 0.13, "isotope": "2H", "quadrupole_coupling_size_MHz": 0.243, "highest_NQR_line_MHz": 0.19}, "H8": {"Vzz_1e21_V_per_m2": 3.65, "asymmetry": 0.13, "isotope": "2H", "quadrupole_coupling_size_MHz": 0.253, "highest_NQR_line_MHz": 0.197}, "S": {"Vzz_1e21_V_per_m2": 0.92, "asymmetry": 0.89, "isotope": "33S", "quadrupole_coupling_size_MHz": 1.54, "highest_NQR_line_MHz": 0.865}, "O1": {"Vzz_1e21_V_per_m2": -14.1, "asymmetry": 0.77, "isotope": "17O", "quadrupole_coupling_size_MHz": 8.74, "highest_NQR_line_MHz": 2.4}, "O2": {"Vzz_1e21_V_per_m2": -13.6, "asymmetry": 0.76, "isotope": "17O", "quadrupole_coupling_size_MHz": 8.44, "highest_NQR_line_MHz": 2.32}, "O3": {"Vzz_1e21_V_per_m2": 13.6, "asymmetry": 0.17, "isotope": "17O", "quadrupole_coupling_size_MHz": 8.41, "highest_NQR_line_MHz": 2.51}, "O4": {"Vzz_1e21_V_per_m2": 13.5, "asymmetry": 0.11, "isotope": "17O", "quadrupole_coupling_size_MHz": 8.38, "highest_NQR_line_MHz": 2.51}, "O5": {"Vzz_1e21_V_per_m2": 13.4, "asymmetry": 0.05, "isotope": "17O", "quadrupole_coupling_size_MHz": 8.28, "highest_NQR_line_MHz": 2.48}, "O6": {"Vzz_1e21_V_per_m2": -14.8, "asymmetry": 0.76, "isotope": "17O", "quadrupole_coupling_size_MHz": 9.18, "highest_NQR_line_MHz": 2.53}, "O7": {"Vzz_1e21_V_per_m2": 13.5, "asymmetry": 0.08, "isotope": "17O", "quadrupole_coupling_size_MHz": 8.33, "highest_NQR_line_MHz": 2.5}, "O8": {"Vzz_1e21_V_per_m2": -14.4, "asymmetry": 0.75, "isotope": "17O", "quadrupole_coupling_size_MHz": 8.92, "highest_NQR_line_MHz": 2.46}}}, "structure": {"cell": {"a": 5.794, "b": 13.444, "c": 9.681, "beta": 126.13}, "sites": [["Mg", "4e", 0.151, 0.1038, 0.2228], ["H", "4e", 0.0428, 0.7362, 0.7199], ["H", "4e", 0.1076, 0.0872, 0.483], ["H", "4e", 0.1359, 0.5223, 0.1701], ["H", "4e", 0.1418, 0.1911, 0.7247], ["H", "4e", 0.3362, 0.6839, 0.0401], ["H", "4e", 0.3803, 0.094, 0.0439], ["H", "4e", 0.3597, 0.5958, 0.942], ["H", "4e", 0.4698, 0.1914, 0.1529], ["S", "4e", 0.3714, 0.6076, 0.6738], ["O", "4e", -0.0067, 0.0783, 0.3594], ["O", "4e", 0.0373, 0.2494, 0.2174], ["O", "4e", 0.2399, 0.5471, 0.7391], ["O", "4e", 0.2572, 0.5757, 0.4981], ["O", "4e", 0.3132, 0.7135, 0.6795], ["O", "4e", 0.3172, 0.1424, 0.0891], ["O", "4e", 0.3135, 0.0907, 0.715], ["O", "4e", 0.4437, 0.6243, 0.055]], "relaxed_in": "r²SCAN+rVV10", "starting_structure": "a measured one from the Crystallography Open Database"}, "ground_state": {"method": "r²SCAN+rVV10", "program": "dft", "energy_above_hull_meV_per_atom": 1, "magnetic_order": "none"}, "notes_on_the_results": {"notes": ["Where the asymmetry is near 1, Vzz's sign and axis say little."]}, "run_times": {"this_property": ["r²SCAN+rVV10 single point with electric field gradients (72 atoms, 80 k-points): 49 s on 16 vCPUs (Intel Xeon)."]}}